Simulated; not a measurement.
{"formula": "Mn5Si3O12", "space_group": "Cc", "property": "relaxed structure and ground state", "method": {"name": "LDA", "program": "dft", "in_general": "The crystal is relaxed with density functional theory in a plane-wave PAW code, using LDA, the local density approximation, with spin. DFT starts from a learned potential's guess (PET-MAD or PET-OMat) where that lies near the starting structure, and from the starting structure too where the guess goes far. A few collinear magnetic orders are tried wherever a moment survives, and the relaxation keeps the starting symmetry unless such an order lowers it. All this is at 0 K, for perfectly ordered crystals, without zero-point energy, spin–orbit coupling, a Hubbard U or long-range dispersion forces.", "caveats": ["Its PAW files were made for PBE, and in tests two programs' LDA formation energies typically differed by 0.01 eV per atom, and by 0.02 in oxides."]}, "structure": {"cell": {"a": 11.697, "b": 16.296, "c": 10.099, "beta": 125.2}, "sites": [["Mn", "4a", 0, 0.0004, 0], ["Mn", "4a", 0.0005, 0.4995, 0.9997], ["Mn", "4a", 0.0016, 0.1271, 0.7508], ["Mn", "4a", 0.0028, 0.3768, 0.252], ["Mn", "4a", 0.0662, 0.1902, 0.1288], ["Mn", "4a", 0.1943, 0.4401, 0.8682], ["Mn", "4a", 0.2514, 0.2499, 0.0001], ["Mn", "4a", 0.2517, 0.2492, 0.5011], ["Mn", "4a", 0.3065, 0.0602, 0.1323], ["Mn", "4a", 0.4366, 0.3103, 0.8734], ["Si", "4a", 0.0712, 0.3112, 0.6295], ["Si", "4a", 0.1882, 0.066, 0.386], ["Si", "4a", 0.2468, 0.3762, 0.2381], ["Si", "4a", 0.255, 0.1226, 0.762], ["Si", "4a", 0.3123, 0.4329, 0.6134], ["Si", "4a", 0.4328, 0.1883, 0.3719], ["O", "4a", 0.0158, 0.4043, 0.6215], ["O", "4a", 0.0405, 0.2373, 0.9133], ["O", "4a", 0.094, 0.0972, 0.6156], ["O", "4a", 0.1031, 0.2975, 0.4932], ["O", "4a", 0.1056, 0.0078, 0.9111], ["O", "4a", 0.1319, 0.1576, 0.3932], ["O", "4a", 0.1406, 0.453, 0.196], ["O", "4a", 0.1511, 0.4535, 0.4629], ["O", "4a", 0.1561, 0.0704, 0.2056], ["O", "4a", 0.17, 0.3031, 0.2694], ["O", "4a", 0.2106, 0.3084, 0.8173], ["O", "4a", 0.2334, 0.1452, 0.9046], ["O", "4a", 0.27, 0.3539, 0.0967], ["O", "4a", 0.2942, 0.1908, 0.184], ["O", "4a", 0.3327, 0.1951, 0.7311], ["O", "4a", 0.3441, 0.4305, 0.7932], ["O", "4a", 0.3491, 0.0438, 0.5356], ["O", "4a", 0.3602, 0.0453, 0.8035], ["O", "4a", 0.3711, 0.3413, 0.6102], ["O", "4a", 0.392, 0.4927, 0.0845], ["O", "4a", 0.3998, 0.2005, 0.5074], ["O", "4a", 0.4071, 0.4019, 0.385], ["O", "4a", 0.4641, 0.2632, 0.0902], ["O", "4a", 0.4899, 0.0954, 0.3797]], "relaxed_in": "LDA", "starting_structure": "a measured one from the Crystallography Open Database", "before_relaxation": {"space_group": "Ia-3d", "cell": {"a": 11.801}, "sites": [["Mn", "16a", 0, 0, 0], ["Mn", "24c", 0.125, 0, 0.25], ["Si", "24d", 0.375, 0, 0.25], ["O", "96h", 0.0362, 0.0516, 0.6569]]}}, "values": {"volume_Å3_per_atom": 9.83, "density_g_per_cm3": 4.65, "formation_energy_eV_per_atom": -2.162, "band_gap_eV": 0.5, "least_direct_gap_eV": 0.5, "magnetic_order": "ferrimagnetic", "net_spin_moment_μB_per_formula_unit": 0.0, "largest_atomic_spin_moment_μB": 4.15}, "measured": ["Measured at 298 K, in space group Ia-3d: a = 11.801 Å (Arlt et al., Physics and Chemistry of Minerals, 1998; COD 9006585). That crystal was made under high pressure. The relaxed volume is 4.3% smaller. The relaxed crystal is less symmetric than the measured one: its cell's shape differs by strains of up to 0.9%, and its atoms are displaced by up to 0.23 Å."], "notes_on_the_results": {"notes": ["Relaxed Mn₅Si₃O₁₂: space group Cc, which is within 0.1 Å of space group C2/c, 80 atoms in the primitive cell, 9.83 Å³ per atom, 4.65 g/cm³", "The crystal began in space group Ia-3d with 80 atoms in the primitive cell, and lost some of that symmetry.", "Neighbours: Mn1 has 6 O (1 at 1.89, 3 at 1.90 and 2 at 2.14 Å) [MnO₆ octahedron, uneven bonds]. Mn2, Mn7 and Mn8 have 6 O at 1.85 to 2.14 Å [MnO₆ octahedron, uneven bonds, angles 86 to 95°]. Mn3, Mn4, Mn5, Mn6, Mn9 and Mn10 have 8 O at 2.14 to 2.58 Å. Si1, Si2, Si3, Si4, Si5 and Si6 have 4 O at 1.62 to 1.65 Å [SiO₄ tetrahedron, angles 99 to 119°]. O1, O3, O22 and O24 have 1 Si at 1.63 to 1.64 Å and 3 Mn (1 at 1.90 to 1.94, 1 at 2.22 to 2.24 and 1 at 2.53 to 2.58 Å). O2, O8, O9, O10, O15, O16, O17 and O23 have 1 Si at 1.62 to 1.64 Å and 3 Mn at 2.10 to 2.29 Å. O4, O5, O6, O7, O11, O12, O13, O14, O18, O19, O20 and O21 have 1 Si at 1.63 to 1.65 Å and 3 Mn (1 at 1.85 to 1.91 and 2 at 2.21 to 2.41 Å). The shortest Mn–Si distance is 2.88 Å, Mn–Mn 3.17 Å and Si–Si 3.53 Å.", "Formation energy: −2.162 eV per atom, from α-Mn (space group I-43m), Si (space group Fd-3m) and O₂ molecules.", "Magnetism: ferrimagnetic, with no net moment. Its opposed Mn moments are equal, as in an antiferromagnet, and it counts as ferrimagnetic only because no symmetry relates their sites. Spins are opposed in all of the Mn1–Mn6 pairs at 3.17 Å and in none of the Mn1–Mn9 pairs at 3.17 Å. The moments within atomic spheres, whose radii are about 0.4 of each atom's shortest bond and so grow with it, are Mn7 3.06, Mn2 −3.03, Mn8 −3.05, Mn1 3.08, Mn6 −4.10, Mn9 4.08, Mn4 4.13, Mn5 −4.07, Mn10 4.09, Mn3 −4.15, O1 −0.03, O10 −0.05, O16 0.06, O9 0.05, O23 0.05, O8 −0.05 μB.", "This is the lowest state found from 87 collinear starts. On the structure to which parallel spins first relaxed, rougher runs with fewer k-points give the states these energies in meV per Mn, by the share of Mn–Mn pairs that are opposed: this order (2/3 at 3.25 Å, 2/3 at 3.56 Å, half at 5.03 Å and 1/3 at 5.44 Å), −35; 2/3 at 3.25 Å, 2/3 at 3.56 Å, half at 5.03 Å and 2/3 at 5.44 Å, −35; 2/3 at 3.25 Å, half at 3.56 Å, half at 5.03 Å and half at 5.44 Å, −33; half at 3.25 Å, 2/3 at 3.56 Å, half at 5.03 Å and 2/3 at 5.44 Å, −33; all at 3.25 Å, none at 3.56 Å, none at 5.03 Å and none at 5.44 Å, −31; parallel, 0. With each relaxed and with the full k-points, this state lies 31 meV per Mn below parallel spins. The list leaves out further states, from −33 up. In the list, the state at 0 is a metal.", "Parallel spins gain 42 meV per Mn on leaving the crystal's symmetry, under which the electrons share a degenerate level's orbitals equally. That comes from filling some of those orbitals rather than others, together with the distortion, and mostly from the filling if the atoms hardly move. The comparison of the orders allows for it.", "Band gap (LDA): 0.50 eV, direct, at Γ. Both edges belong to the spin of the positive moments. The valence bands are as high at a point near k = (0.39, 0.06, −0.23), to within 0.01 eV. Here k is in the reciprocal axes of the conventional cell."]}, "run_times": {"this_calculation": ["The learned potential PET-OMat, first guess at the structure, which DFT may not use (80 atoms): 8 s on 4 vCPUs (Intel Xeon).", "LDA single point, 99 runs (spin-polarised): from 10 s to 5.5 min (both of those: 80 atoms, 3×3×3 k-mesh, light settings) on 16 vCPUs, summing to 90 min.", "LDA relaxation, 10 runs (80 atoms, spin-polarised): from 23 s (3×3×3 k-mesh, 5 steps) to 15 min (4×4×4 k-mesh, 15 steps) on 16 vCPUs (AMD EPYC), summing to 36 min.", "LDA single point with band energies, 2 runs (80 atoms, 4×4×4 k-mesh, spin-polarised): 3.3 min (bands at 37 k-points) and 6.3 min (bands at 126 k-points) on 16 vCPUs (AMD EPYC).", "Together these used 36 vCPU-hours."]}}